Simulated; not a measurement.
{"formula": "Ni2AsTe", "space_group": "P-6m2", "property": "electric field gradients and quadrupole couplings", "method": {"name": "r²SCAN", "program": "our DFT code", "known_error": "In our tests on 74 crystals, 83 quadrupole couplings of various elements lay typically 10% from the measured ones, and within 25% four times in five, though small ones can be far off."}, "notes": ["The gradients are for atoms at rest. Vzz is the tensor's principal value of largest size. A coupling is the size of eQVzz/h, for the isotope's tabulated quadrupole moment Q (Stone, IAEA, INDC(NDS)-0833, 2021).", "Spin–orbit coupling is left out, which can move the gradients at and beside Te. In our tests it moved some heavy elements' by next to nothing, and Bi's in Bi₂Se₃ by over half.", "The gradient at Ni is less sure than the known error says. In our repeats of gradients over 0.3 × 10²¹ V/m² that passed our other checks, our DFT code's and VASP's sizes differed by over a quarter at 17 of 48 sites of Ni and 12 of 44 of Ir, against 4% of all others."], "caution": "Some of these results are doubtful; see the notes after them.", "values": {"sites": {"Ni": {"Vzz_1e21_V_per_m2": -1.69, "asymmetry": 0.0, "isotope": "61Ni", "quadrupole_coupling_size_MHz": 6.64, "highest_NQR_line_MHz": 3.32}, "As": {"Vzz_1e21_V_per_m2": 6.99, "asymmetry": 0.0, "Vzz_axis": "along c", "isotope": "75As", "quadrupole_coupling_size_MHz": 52.6, "highest_NQR_line_MHz": 26.3}, "Te": {"Vzz_1e21_V_per_m2": 3.14, "asymmetry": 0.0}}}, "structure": {"cell": {"a": 3.803, "c": 5.169}, "sites": [["Ni", "2g", 0, 0, 0.2353], ["As", "1c", "1/3", "2/3", 0], ["Te", "1f", "2/3", "1/3", 0.5]], "relaxed_in": "r²SCAN", "starting_structure": "a calculated one from the Alexandria database"}, "ground_state": {"method": "r²SCAN", "program": "our DFT code", "energy_above_hull_meV_per_atom": 87, "magnetic_order": "none"}, "notes_on_the_results": {"notes": ["By Löwdin's projections, As's p orbital along the axis of Vzz holds 1.17 electrons, and the two across it 1.24 each on average. These counts move charge from anions to cations, so they compare only between sites with like neighbours, and to about 0.03 electron. In our tests an imbalance of under 0.2 electron followed the gradient poorly.", "At Ni and Te, a coarser mesh of k-points may change the gradient by up to a quarter, or by 0.04 × 10²¹ V/m² where it is small."]}, "run_times": {"this_property": ["Our DFT code, r²SCAN single point with electric field gradients (4 atoms, 18,502 k-points): 22 s on 16 vCPUs (AMD EPYC).", "Our DFT code, r²SCAN single point with electric field gradients (4 atoms, 7,744 k-points): 35 s on 4 vCPUs (AMD EPYC).", "Our DFT code, r²SCAN single point (4 atoms, 3,900 k-points): 30 s on 4 vCPUs (AMD EPYC).", "Together these used 10 vCPU-minutes."]}}